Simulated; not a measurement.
{"formula": "NaLa2RhO6", "space_group": "P2_1/c", "property": "orbital make-up of the electronic states", "method": {"name": "r²SCAN, with Löwdin's projections of the states", "program": "our DFT code", "known_error": "In our tests on 61 crystals, our DFT code and VASP agreed within 0.05 eV on a centre and 1 point on a share nine times in ten, but another choice of orbitals often changes a share by 10 to 60% of itself, and typically moves a centre by 0.1 eV, or by 0.3 for an early metal's d and 0.7 for a metal's p."}, "notes": ["Our DFT code projects the states on free atoms' orbitals, made orthogonal by Löwdin's method, and our own script averages over energy, so counts and shares are approximate.", "A shell's centre is the mean energy of the middle 80% of its filled states, over all its element's atoms, and its marks are the means around their 10% and 90% points. Its count includes its share of the bonds, so a formally empty shell has one too.", "What a shell has below the lowest energy that is counted, as in the 2s bands of N, O and F, is left out, so its count can be short.", "Energies are from the valence-band top, and states are counted down to −12 eV. A shell may have gaps between its marks, so its centre is a mean and needn't be a level. Weight in a distant band can pull a mark far out, and the centre too.", "The shares of the highest filled and the lowest empty state are means over any states that are degenerate with them. Those within 0.3 eV can differ, since a flatter band nearby can outweigh that state.", "The rest of the states lies in shells that aren't named, such as most elements' outer s, or in no orbital, as between the atoms. Most metals' empty p shells aren't projected on, so their neighbours' counts and shares take in part of that weight.", "The d shell of La is wide enough to take in part of the neighbours' states, so its weight in the filled states can be too high.", "The f shell of La is empty in the free atom, so its count is mixed in from other states, and its weight in the filled states depends much on the projection.", "The remaining notes are on the crystal's structure and ground state.", "r²SCAN can choose the wrong magnetic order, or give one to a crystal that really has none."], "caution": "The crystal's structure or ground state is in some doubt; see the notes after the results.", "values": {"filled_shells": {"La 5d": {"electrons_per_atom": 1.1, "centre_eV": -3.14, "lower_mark_eV": -5.3, "upper_mark_eV": -1.3}, "La 4f": {"electrons_per_atom": 0.2, "centre_eV": -2.21, "lower_mark_eV": -4.3, "upper_mark_eV": -0.9}, "Rh 4d": {"electrons_per_atom": 6.6, "centre_eV": -4.33, "lower_mark_eV": -5.9, "upper_mark_eV": -0.5}, "O 2p": {"electrons_per_atom": 4.8, "centre_eV": -2.67, "lower_mark_eV": -5.2, "upper_mark_eV": -1.1}}, "shares_within_0.3_eV_of_the_valence_band_top_percent": {"Rh 4d": 47, "O 2p": 44, "La 5d": 5, "La 4f": 1, "the rest": 3}, "shares_within_0.3_eV_of_the_conduction_band_bottom_percent": {"Rh 4d": 51, "O 2p": 41, "La 5d": 4, "La 4f": 1, "the rest": 3}, "shares_of_the_highest_filled_state_percent": {"O 2p": 47, "Rh 4d": 45, "La 5d": 5, "La 4f": 2, "the rest": 2}, "shares_of_the_lowest_empty_state_percent": {"Rh 4d": 55, "O 2p": 34, "La 5d": 7, "La 4f": 1, "the rest": 3}, "other_spins_edge_below_the_valence_band_top_eV": 0.36, "other_spins_edge_above_the_conduction_band_bottom_eV": 2.57, "top_and_bottom_have_opposite_spins": false}, "structure": {"cell": {"a": 5.572, "b": 5.905, "c": 9.698, "beta": 123.93}, "sites": [["Na", "2a", 0, 0, 0], ["La", "4e", 0.2302, 0.0666, 0.7447], ["Rh", "2d", 0.5, 0, 0.5], ["O", "4e", 0.1573, 0.1758, 0.4504], ["O", "4e", 0.2803, 0.7243, 0.445], ["O", "4e", 0.3661, 0.038, 0.2646]], "relaxed_in": "r²SCAN", "starting_structure": "a calculated one from the Alexandria database"}, "ground_state": {"method": "r²SCAN", "program": "our DFT code", "energy_above_hull_meV_per_atom": 0, "magnetic_order": "ferromagnetic", "kind_of_order_is_decided_in_this_method": false}, "notes_on_the_results": {"notes": ["The remaining notes are on the crystal's structure and ground state.", "The magnetic order is undecided, since the lowest states are too close to rank with confidence.", "The gap depends on the order: in r²SCAN and on the same k-points, another state, with opposed spins and no net moment, has a gap of 0.31 eV.", "Without a U, the gap in r²SCAN of a compound with moments on an open d shell can be several times too narrow.", "The ground state leaves out spin–orbit coupling, which is strong on Rh, and can change or remove the moments, and with them the order and any gap."]}, "run_times": {"this_property": ["Our DFT code, r²SCAN single point with density of states (20 atoms, 210 k-points, 700-point k-mesh for the density of states, spin-polarised): 1.8 min on 16 vCPUs (AMD EPYC)."]}}